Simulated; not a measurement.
{"formula": "CuPd2F6", "space_group": "P4_2/mnm", "property": "magnetic ground state among collinear orders", "method": {"name": "r²SCAN", "program": "dft", "known_error": "On insulators without a U in our tests, it told rightly whether a magnet has a net moment or is an antiferromagnet in 124 of 135, missed measured ordered moments by 0.4 μB on average, and gave an order to 9 of 22 that really have none. Its competing phases and elements may have used one too. Put on one zero, their energies agreed within 0.13 meV per atom in nine of ten, but about one magnetic run in fifty ended in another state."}, "notes": ["The moments are spins alone, and a site's is that within a sphere whose radius is about 0.4 of its atom's shortest bond.", "A label such as F1 counts that element's sites, in the structure's order."], "caution": "Some of these results are doubtful; see the notes after them.", "values": {"magnetic_order": "antiferromagnetic", "kind_of_order_is_decided_in_this_method": true, "net_moment_μB_per_formula_unit": 0.0, "site_moments_μB": {"Cu": [0.73, -0.73], "Pd": [1.34, -1.34], "F1": [0.05, -0.05]}, "list_of_orders": [{"order": "the ground state's order (spins opposed in none of the Pd–Pd pairs at 3.37 Å, none of the Cu–Pd pairs at 3.38 Å, all at 3.80 Å and all of the Cu–Cu pairs at 6.10 Å)", "energy_meV_per_magnetic_atom": -60}, {"order": "spins opposed in half of the Pd–Pd pairs at 3.37 Å, 1/4 of the Cu–Pd pairs at 3.38 Å, 3/4 at 3.80 Å and all of the Cu–Cu pairs at 6.10 Å", "energy_meV_per_magnetic_atom": -45}, {"order": "spins opposed in none of the Pd–Pd pairs at 3.37 Å, half of the Cu–Pd pairs at 3.38 Å, half at 3.80 Å and half of the Cu–Cu pairs at 6.10 Å", "energy_meV_per_magnetic_atom": -44}, {"order": "spins opposed in all of the Pd–Pd pairs at 3.37 Å, none of the Cu–Pd pairs at 3.38 Å, half at 3.80 Å and half of the Cu–Cu pairs at 6.10 Å", "energy_meV_per_magnetic_atom": -43}, {"order": "Cu opposed to Pd (spins opposed in none of the Pd–Pd pairs at 3.37 Å, all of the Cu–Pd pairs at 3.38 Å, all at 3.80 Å and none of the Cu–Cu pairs at 6.10 Å)", "energy_meV_per_magnetic_atom": -40}, {"order": "parallel spins", "energy_meV_per_magnetic_atom": 0}]}, "structure": {"cell": {"a": 4.846, "c": 9.968}, "sites": [["Cu", "2a", 0, 0, 0], ["Pd", "4e", 0, 0, 0.3355], ["F", "4f", 0.2801, 0.2801, 0], ["F", "8j", 0.3096, 0.3096, 0.3368]], "relaxed_in": "r²SCAN", "starting_structure": "a calculated one from the Alexandria database"}, "ground_state": {"method": "r²SCAN", "program": "dft", "energy_above_hull_meV_per_atom": 24}, "notes_on_the_results": {"notes": ["By their coarse meshes of k-points, the list's energies can be several meV off.", "Spins are parallel out to 3.34 Å, and opposed in all of the Cu–Pd pairs at 3.80 Å and in all of the Pd–Pd pairs at 3.83 Å. The spins form alternating (100) layers, 2.4 Å apart.", "This is the lowest state found from 22 collinear starts. The list's distances and energies, per Cu or Pd atom, are from rougher runs with fewer k-points, on the structure relaxed from parallel spins. With the two compared states relaxed and with the full k-points, this state lies 67 meV per Cu or Pd atom below parallel spins. The list leaves out further states, from −43 up.", "Without a U, the gap in r²SCAN of a compound with moments on an open d shell can be several times too narrow."]}}